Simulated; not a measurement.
{"formula": "Tl3Tb2YS6", "space_group": "C2/m", "property": "band gap", "method": {"name": "HSE06, without phonons or spin–orbit coupling, but for the values that name the coupling", "program": "our DFT code", "known_error": "In our tests on six semiconductors with 4f electrons in the core, HSE06's gap was narrower than the measured one, mostly an edge of absorption, by 0.35 eV on average and by up to 0.6."}, "notes": ["Real 4f levels can lie within the gap, and absorb light below it.", "Coordinates of k are in the reciprocal axes of the conventional cell.", "The remaining notes are on the crystal's structure and ground state.", "Tb is calculated as trivalent, with its 4f electrons held in the core, so their moment and levels are left out. Its PAW file is pslibrary's, regenerated with an added f projector that was set by agreement with VASP.", "The ground state's values with spin–orbit coupling are our DFT code's without it, plus the changes that VASP finds in r²SCAN, since our DFT code can't add it with our PAW files that hold 4f electrons in the core."], "caution": "The crystal's structure or ground state is in some doubt; see the notes after the results.", "values": {"band_gap_eV": 2.1, "gap_type": "indirect", "valence_top_at": "zone-boundary point k = (0, 0, 0.5)", "conduction_bottom_at": "zone-boundary point k = (0, 1, 0)", "least_direct_gap_eV": 2.62, "least_direct_gap_at": "zone-boundary point k = (0, 0, 0.5)", "band_gap_with_spin_orbit_eV": 1.98, "least_direct_gap_with_spin_orbit_eV": 2.4}, "structure": {"cell": {"a": 6.932, "b": 12.007, "c": 7.806, "beta": 107.23}, "sites": [["Tl", "2a", 0, 0, 0], ["Tl", "4g", 0, 0.3332, 0], ["Tb", "4h", 0, 0.1667, 0.5], ["Y", "2d", 0, 0.5, 0.5], ["S", "4i", 0.2345, 0, 0.7008], ["S", "8j", 0.2332, 0.3338, 0.7006]], "relaxed_in": "r²SCAN+rVV10", "starting_structure": "a calculated one from the Alexandria database"}, "ground_state": {"method": "r²SCAN+rVV10", "program": "our DFT code", "energy_above_hull_meV_per_atom": 0, "band_gap_eV": 1.77, "band_gap_with_spin_orbit_eV": 1.65, "magnetic_order_without_4f_moments": "none"}, "notes_on_the_results": {"notes": ["The gap with spin–orbit coupling is HSE06's, less the 0.12 eV that the coupling takes from the gap in VASP's r²SCAN on this structure. That is only an estimate, and may be too wide, since VASP's band edges weren't searched for. The least direct gap with it is estimated in the same way. The coupling can't be added in our DFT code, since our PAW files with 4f electrons in the core are only scalar-relativistic.", "The remaining notes are on the crystal's structure and ground state.", "The ground state's band edges weren't searched for again with spin–orbit coupling, so its gap with that may be too wide."]}, "run_times": {"this_property": ["Our DFT code, HSE06 single point with band energies (12 atoms, 36 k-points, bands at 4 k-points): 2.1 min on 16 vCPUs (Intel Xeon)."]}}